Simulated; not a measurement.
{"formula": "Y2O3", "space_group": "Ia-3", "property": "relaxed structure and ground state", "method": {"name": "BEEF-vdW", "program": "VASP 6.6.1", "in_general": "The crystal is relaxed with density functional theory in VASP, a plane-wave PAW code, using BEEF-vdW, a nonlocal van der Waals functional that was trained on molecules, solids and surfaces, with spin. DFT starts from a learned potential's guess (PET-MAD or PET-OMat) where that lies near the starting structure, and from the starting structure too where the guess goes far. A few collinear magnetic orders are tried wherever a moment survives, and the relaxation keeps the starting symmetry unless such an order lowers it. All this is at 0 K, for perfectly ordered crystals, without zero-point energy, spin–orbit coupling or a Hubbard U. VASP gives the energies, forces and stresses, and our own optimiser moves the atoms and the cell, with the stress corrected for the finite cutoff."}, "structure": {"cell": {"a": 10.7}, "sites": [["Y", "8a", 0, 0, 0], ["Y", "24d", 0.2823, 0, 0.25], ["O", "48e", 0.0982, 0.141, 0.6298]], "relaxed_in": "BEEF-vdW", "starting_structure": "a measured one from the Crystallography Open Database", "before_relaxation": {"space_group": "Ia-3", "cell": {"a": 10.604}, "sites": [["Y", "8a", 0, 0, 0], ["Y", "24d", 0.2824, 0, 0.25], ["O", "48e", 0.0985, 0.1405, 0.6306]]}}, "values": {"volume_Å3_per_atom": 15.31, "density_g_per_cm3": 4.9, "formation_energy_eV_per_atom": -3.635, "band_gap_eV": 4.22, "least_direct_gap_eV": 4.24, "magnetic_order": "none"}, "measured": ["Measured at 295 K: a = 10.604 Å (Ferreira et al., Journal of Synchrotron Radiation, 2005; COD 1513300). The relaxed volume is 2.7% larger. In the measured cell, the relaxed fractional coordinates put every atom within 0.01 Å of its measured place."], "notes_on_the_results": {"notes": ["Relaxed Y₂O₃: space group Ia-3, 40 atoms in the primitive cell, 15.31 Å³ per atom, 4.90 g/cm³", "Neighbours: Y1 has 6 O at 2.30 Å [YO₆ octahedron, angles 80 to 100°]. Y2 has 6 O (2 at 2.26, 2 at 2.29 and 2 at 2.36 Å). O has 4 Y at 2.26 to 2.36 Å. The shortest Y–Y distance is 3.55 Å.", "Formation energy: −3.635 eV per atom, from hcp Y (space group P6_3/mmc) and O₂ molecules.", "Magnetism: no moments survive from a start with parallel spins.", "Band gap (BEEF-vdW): 4.22 eV, indirect, from a point near k = (0.5, 0, 0) to Γ. At their nearest, the two edges' k-points lie 0.29 Å⁻¹ apart. The least direct gap is 4.24 eV, at Γ. Here k is in the reciprocal axes of the conventional cell."]}, "run_times": {"this_calculation": ["The learned potential PET-MAD, first guess at the structure, which DFT may not use (40 atoms): 13 s on 4 vCPUs (AMD EPYC).", "VASP, BEEF-vdW single point, 2 runs (40 atoms): 4.4 min (32 k-points) and 11 min (2×2×2 k-mesh, spin-polarised, light settings) on 32 vCPUs (Intel Xeon).", "The learned potential PET-OMat, finite-difference Hessian to precondition DFT's relaxation (40 atoms): 10 s on 4 vCPUs (Intel Xeon).", "VASP, BEEF-vdW relaxation (40 atoms, 2×2×2 k-mesh, 3 steps): 7.7 min on 32 vCPUs (Intel Xeon).", "VASP, BEEF-vdW single point with band energies (40 atoms, 3×3×3 k-mesh, bands at 38 k-points): 11 min on 32 vCPUs (Intel Xeon).", "Together these used 18 vCPU-hours."]}}